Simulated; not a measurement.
{"formula": "Ti3Nb3Al2", "space_group": "Pmmm", "property": "plasma frequency and Fermi velocity", "method": {"name": "r²SCAN", "program": "The DFT code and BoltzTraP2 26.3.1", "known_error": "In our tests on 28 metals, its plasma frequencies missed the measured ones by 13% in the median and were mostly too high, most of all in the magnets Fe and FeSn, at 1.7 and 2.6 times the measured."}, "notes": ["BoltzTraP2 interpolated the bands from 640 irreducible k-points. The sums over the Fermi surface are at 300 K, without spin–orbit coupling. The plasma frequency is Drude's, unscreened. All electrons are taken to have one mean free path λ, which isn't calculated. Correlations that make electrons heavier are left out.", "These are the figures of the magnetic order that is given, and can change much with that order."], "caution": "The crystal's structure or ground state is in some doubt; see the notes after the results.", "structure": {"cell": {"a": 4.212, "b": 4.449, "c": 7.229}, "sites": [["Ti", "1a", 0, 0, 0], ["Ti", "1c", 0, 0, 0.5], ["Ti", "1f", 0.5, 0.5, 0], ["Nb", "1h", 0.5, 0.5, 0.5], ["Nb", "2r", 0, 0.5, 0.2491], ["Al", "2s", 0.5, 0, 0.2474]], "relaxed_in": "r²SCAN", "starting_structure": "a calculated one from the Alexandria database"}, "values": {"plasma_frequency_eV": 3.31, "rms_fermi_velocity_1e5_m_per_s": 3.07, "resistivity_times_mean_free_path_1e-16_ohm_m2": 14.8, "lowest_plasma_frequency_eV": 2.45, "highest_plasma_frequency_eV": 4.11, "resistivity_times_mean_free_path_along_best_axis_1e-16_ohm_m2": 9.4, "resistivity_times_mean_free_path_along_worst_axis_1e-16_ohm_m2": 28.0, "spin_polarisation_of_current_percent": 2}, "ground_state": {"method": "r²SCAN", "program": "dft", "energy_above_hull_meV_per_atom": 30, "magnetic_order": "ferrimagnetic", "kind_of_order_is_decided_in_this_method": false}, "notes_on_the_results": {"notes": ["The plasma frequency is 4.11 eV along c, 3.16 along a and 2.45 along b, with a root mean square of 3.31.", "The resistivity times λ is 9.40 × 10⁻¹⁶ Ω m² along c, 16.6 along a and 28.0 along b, with a harmonic mean of 14.8.", "The mean plasma frequency is 2.37 eV for the majority spin and 2.31 eV for the minority spin, which add in squares. In these sums the two spins have 0.35 and 0.40 states per eV and atom, with root-mean-square velocities of 3.22 and 2.94 × 10⁵ m/s. With one relaxation time, the current's spin polarisation is 2%, in favour of the majority spin.", "The remaining notes are on the crystal's structure and ground state.", "DFT often gives a metal weak moments that the real one lacks, so this one's may not be real."]}, "run_times": {"this_property": ["r²SCAN single point with band energies, 5 runs (8 atoms, 640 k-points, spin-polarised): from 17 s (bands at 640 k-points) to 20 s (bands at 260 k-points) on 16 vCPUs (AMD EPYC), summing to 92 s.", "BoltzTraP2, band interpolation and Boltzmann transport, 3 runs (8 atoms): from 4 s (13 bands, 108 irreducible k-points) to 7 s (16 bands, 640 irreducible k-points) on 4 vCPUs (AMD EPYC), summing to 16 s.", "Together these used 26 vCPU-minutes."]}}